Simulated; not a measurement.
{"fragment": "SiH3SiH2SiH2", "formula": "Si3H7", "face": "ZrSi₂(021)", "about": "Part of a network of reactions for the thermal atomic layer deposition of ZrSi2 on itself. The slab was cut from the crystal at rev-vdW-DF2's lattice (a = 3.698, b = 14.789, c = 3.674 Å), and is 8.9 Å thick, with its lowest 56% of atoms held and Si outermost. In rev-vdW-DF2 it had the lowest surface energy, by only 2.8%, of 36 endings of 9 low-index faces that aren't polar, each in its smallest cell, at chemical potentials midway between those of the film's equilibria with its two neighbouring solids. In rev-vdW-DF2's tests of this slab with Cl, CO and an adatom, a finer k-mesh than the energies' moved an energy of adsorption by up to 0.02 eV (1.3%), a wider cell (where the site was the same) by 0.03 eV (2.3%), and more held layers by 0.10 eV (7.1%), where the percentages are of those energies' mean size. By rev-vdW-DF2's static energies this ending would take up more Si even at the film's Si-poor limit, so a lone fragment here binds to a face that would probably be partly covered.", "method": "Plane-wave PAW DFT. rev-vdW-DF2 made the structures and vibrations, from starts that learned potentials proposed, and r²SCAN+rVV10, optB88-vdW and RPBE are single points on those structures. optB88-vdW is close kin to rev-vdW-DF2, so their agreement shows little, and RPBE has no dispersion, so it binds large fragments too weakly. A star marks what is adsorbed. Each fragment is alone in its cell on a clean face, where a film that grows is crowded and rough. Energies are electronic, with no zero-point energy unless they say so. The slab is Zr18Si36, with its lowest 30 atoms held, in a cell of 0.92 nm² by 27.5 Å, with a dipole correction. Its k-mesh is 2×2 shifted for structures and 3×3 for energies, which are extrapolated from a Gaussian smearing of 0.2 eV. Each energy had a search for lower electronic states. rev-vdW-DF2's also tested for a magnet, and the other methods have spin only where it found one. Free molecules and solids were relaxed in rev-vdW-DF2 too, in cells and meshes of their own, and each method has one cutoff for them and the slab. Atoms count as bonded within 1.22 times the sum of their covalent radii plus 0.1 Å, and hollows of different stacking aren't told apart. Wavenumbers are with the slab held still, so by the reduced mass the stretch of a bond to one of its atoms is too low, by up to about half where that atom is much the lighter.", "search": "The learned potential PET-MAD relaxed 112 starts, which were made by docking it at random sites. It then tried 64 changes to the lowest. Another learned potential relaxed 144 more starts. DFT relaxed 5 of the proposed structures.", "known_errors": ["Against 9 binding energies of H, O and small molecules on Ru, Rh and Ir, derived from measurements, the mean absolute error was 0.33 eV (29% of the mean size) in rev-vdW-DF2, 0.49 (43%) in r²SCAN+rVV10, 0.33 (29%) in optB88-vdW and 0.29 (25%) in RPBE. In rev-vdW-DF2, all of them were too strong. RPBE's error is mostly that of NH₃ and two alkanes, which it binds too weakly or not at all. In rev-vdW-DF2, 7 differences between them of over 0.2 eV (0.61 on average) were 25% off, and 100% had the right sign. So rev-vdW-DF2 missed our pass mark (0.2 eV and 25%, with differences under 50% off and 85% right in sign). Trends between faces are barely tested. No measured case had a halogen, a precursor or a large ligand, or was on Mo or a compound.", "A random 75 early fragments were searched again, about three times as hard and from another seed. In rev-vdW-DF2 that found a state over 0.1 eV lower (3% of a mean formation energy) in 6 of them, by at most 0.8 eV. The larger ones among them had had about 50 to 65 starts on PET-MAD, where later ones have 112."], "first_starts_that_became_something_else_on_PET-MAD": {"SiH3SiH2SiH* + H*": 2, "SiH3SiHSiH2* + H*": 1}, "formation_energy_eV": {"reaction": "3 SiH4(g) → SiH3SiH2SiH2* + 2.5 H2(g)", "rev-vdW-DF2": -1.51, "r²SCAN+rVV10": -1.55, "optB88-vdW": -1.43, "RPBE": -0.34, "range": "1.21 eV, 100% of their mean size (0.12 eV without RPBE)", "signs": "agree"}, "in_rev-vdW-DF2": {"bonded": "Si to 1 Si and 1 Zr; H to 1 Zr (×2); Si to 1 Zr", "bonds_to_the_slab_Å": {"Si1–Si(s)": [2.32], "Si1–Zr(s)": [3.02], "H2–Zr(s)": [2.19], "Si7–Zr(s)": [3.35], "H9–Zr(s)": [2.1]}, "own_bonds_Å": {"Si1–H2": 1.56, "Si1–H3": 1.5, "Si1–Si4": 2.36, "Si4–H5": 1.5, "Si4–H6": 1.5, "Si4–Si7": 2.35, "Si7–H8": 1.49, "Si7–H9": 1.53, "Si7–H10": 1.51}, "bader_charge_e": -0.25, "bader_charges_e": {"Si1": 1.06, "Si4": 1.37, "Si7": 1.85}, "work_function_eV": {"clean": 4.95, "with_it": 4.5}, "d_band_centre_of_the_bonded_atoms_when_clean_eV": 1.31, "largest_move_of_a_slab_atom_Å": 0.21, "wavenumbers_cm-1": "61 70 95 109 137 179 273 346 381 389 396 452 466 515 595 635 642 741 747 870 891 994 1002 1740 1968 2075 2103 2127 2134 2164", "poses_and_their_eV_above_it_on_the_structures_mesh": [["Si to 1 Si and 1 Zr; H to 1 Zr (×2); Si to 1 Zr", 0.0], ["Si to 1 Si and 1 Zr; H to 1 Zr (×2); Si to 1 Zr", 0.1], ["Si to 1 Si and 1 Zr; H to 1 Zr (×2)", 0.12], ["Si to 1 Si and 1 Zr (×2); H to 1 Zr (×2)", 0.35]], "structure_Å": "Si1 0.00 0.00 1.46; H2 -1.22 0.91 1.12; H3 -0.61 -1.11 2.25; Si4 1.49 1.29 2.74; H5 1.12 1.14 4.19; H6 2.87 0.73 2.56; Si7 1.43 3.59 2.24; H8 2.75 4.27 2.11; H9 0.47 3.89 1.09; H10 0.64 4.29 3.32; Zr(s) -1.42 0.87 -1.06; Si(s) 0.91 -0.70 -0.56; Zr(s) 0.65 3.93 -1.00"}, "run_times": ["a search for a fragment's poses with the learned potential PET-MAD (64 atoms): 329 s on 16 vCPUs (Intel Xeon).", "relaxations with a learned potential, and not DFT (64 atoms): 21 s on one shared H100.", "rev-vdW-DF2 relaxation of a slab, 6 runs (54 to 64 atoms): 18 to 175 s each on 16 vCPUs (AMD EPYC, Intel Xeon).", "rev-vdW-DF2 single point on a slab, with a search for lower electronic states, 3 runs (54 to 64 atoms): 10 to 330 s each on 16 vCPUs (AMD EPYC, Intel Xeon).", "r²SCAN+rVV10 single point on a slab, with a search for lower electronic states, 2 runs (54 to 64 atoms): 169 to 227 s each on 16 vCPUs (Intel Xeon).", "optB88-vdW single point on a slab, with a search for lower electronic states, 2 runs (54 to 64 atoms): 60 to 75 s each on 16 vCPUs (Intel Xeon).", "RPBE single point on a slab, with a search for lower electronic states, 2 runs (54 to 64 atoms): 22 to 42 s each on 16 vCPUs (AMD EPYC, Intel Xeon).", "rev-vdW-DF2 force constants of an adsorbate by finite differences in the DFT code, 2 runs (64 atoms): 172 to 298 s each on 16 vCPUs (AMD EPYC, Intel Xeon)."]}